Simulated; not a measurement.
{"formula": "MgIn6Sn5", "space_group": "Cmmm", "property": "Mössbauer parameters", "of": {"nucleus": "119Sn"}, "method": {"name": "r²SCAN", "program": "dft", "known_error": "In our tests its isomer shifts missed 27 measured ones by 0.12 mm/s on average, and its splittings were typically a quarter off, and too large for tin(II)."}, "notes": ["The parameters are for atoms at rest. Velocities are for the γ ray of 23.87 keV. The splitting has the sign of eQVzz, for the excited level's tabulated quadrupole moment Q of −132 mb (Stone, IAEA, INDC(NDS)-0833, 2021). A site's number counts its element's sites in the structure's order.", "The isomer shift is against CaSnO₃ or SnO₂, from the density at the nucleus by a straight line that is fitted to the measured shifts of 27 sites. How well it ranks similar crystals hasn't been tested.", "Spin–orbit coupling is left out, which can move the gradients at and beside In and Sn. In our tests it moved some heavy elements' by next to nothing, and Bi's in Bi₂Se₃ by over half.", "Where the asymmetry is near 1, the signs and Vzz's axis say little.", "The remaining notes are on the crystal's structure and ground state.", "r²SCAN puts grey tin, the reference for Sn, about 0.1 eV per atom too far below white tin, the metal (against the real difference in Mehl et al., arXiv:2010.07168). So a metal's formation energy can be about 0.1 eV too high for each Sn atom, as our fit to measured intermetallics also finds, with a wide scatter. That changes its energy above the hull only where elemental Sn is a competing phase."], "values": {"sites": {"Sn1": {"isomer_shift_mm_per_s": 2.9, "quadrupole_splitting_mm_per_s": -0.27, "Vzz_1e21_V_per_m2": 2.94, "asymmetry": 0.84, "Vzz_axis": "along c"}, "Sn2": {"isomer_shift_mm_per_s": 2.78, "quadrupole_splitting_mm_per_s": 0.35, "Vzz_1e21_V_per_m2": -3.84, "asymmetry": 0.74, "Vzz_axis": "along a"}, "Sn3": {"isomer_shift_mm_per_s": 2.91, "quadrupole_splitting_mm_per_s": 0.16, "Vzz_1e21_V_per_m2": -1.94, "asymmetry": 0.02, "Vzz_axis": "along a"}}, "mean_isomer_shift_mm_per_s": 2.86}, "structure": {"cell": {"a": 4.436, "b": 14.649, "c": 9.673}, "sites": [["Mg", "2a", 0, 0, 0], ["In", "4l", 0, 0.5, 0.247], ["In", "8n", 0, 0.1663, 0.2441], ["Sn", "2d", 0, 0, 0.5], ["Sn", "4i", 0, 0.3418, 0], ["Sn", "4j", 0, 0.3344, 0.5]], "relaxed_in": "r²SCAN", "starting_structure": "a calculated one from the Alexandria database"}, "ground_state": {"method": "r²SCAN", "program": "dft", "energy_above_hull_meV_per_atom": 113, "magnetic_order": "none"}, "notes_on_the_results": {"notes": ["At Sn1, a coarser mesh of k-points changes the quadrupole splitting by 0.04 mm/s.", "At Sn2, a coarser mesh of k-points changes the quadrupole splitting by 0.05 mm/s.", "At Sn3, a coarser mesh of k-points changes the quadrupole splitting by 0.04 mm/s.", "By Löwdin's projections, Sn1's valence shell holds 1.63 s and 2.24 p electrons, of which the p orbital along the axis of Vzz holds 0.72 electrons, and the two across it 0.76 each on average; Sn2's valence shell holds 1.61 s and 2.49 p electrons, of which the p orbital along the axis of Vzz holds 0.89 electrons, and the two across it 0.80 each on average; Sn3's valence shell holds 1.63 s and 2.25 p electrons, of which the p orbital along the axis of Vzz holds 0.77 electrons, and the two across it 0.74 each on average. These counts move charge from anions to cations, so they compare only between sites with like neighbours, and to about 0.03 electron. In our tests an imbalance of under 0.2 electron followed the gradient poorly. In a few test crystals an s electron was worth about +3.6 mm/s of shift, and a p electron −0.4."]}, "run_times": {"this_property": ["r²SCAN single point with electric field gradients, 2 runs (12 atoms): 10 s (288 k-points) and 17 s (600 k-points) on 16 vCPUs (AMD EPYC).", "r²SCAN single point (12 atoms, 288 k-points): 14 s on 16 vCPUs (AMD EPYC).", "Together these used 11 vCPU-minutes."]}}